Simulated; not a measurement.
{"material": "amorphous SiO₂/largely crystalline HfO₂ with an oxide layer of 75% Ti and 25% Yb", "family": "dipole layers between amorphous silica and largely crystalline hafnia", "design": {"dopant": "Ti", "codopant": "Yb", "share": 25}, "added_cations_1e14_per_cm2": {"Ti": 5.44, "Yb": 1.81}, "method": "Learned potentials made this structure. NEP89 quenched the two films, and PET-MAD relaxed them, and then, with every mass set to 25 u, melted the middle of the stack at 5000 K, held it at 3200 K for 4.5 ps, cooled it to 1400 K in 9 ps and then to 100 K, and relaxed it. r²SCAN in VASP at 420 eV (PAW, Γ point, dipole correction) then relaxed it for up to 12 steps, towards 0.12 eV/Å. Atoms tagged 0 stayed where the potentials put them, and those tagged 2 moved as one body. A threshold shift is the vacuum step of a blank, which is the same stack with a layer of HfO₂, less this stack's. The learned potential is poor for open 4f shells, so it melted Lu in place of Yb, and only the DFT relaxation tells the two apart. There Yb is trivalent, with its 4f electrons held in the core, so their levels are left out of the gap. Our DFT code has no PAW file of Eu, Gd or Yb with 4f in the core, so VASP calculated these cells. The undoped ones are our DFT code's.", "check_against_measurements": "This method missed its check: for six elements, differences between mean shifts were 0.32 V off, where 0.25 was allowed and predicting no change gives 0.44. That supports a large change's direction, and not its size. The other quantities are unchecked. Measured with Ti alone, in other stacks: about +0.25 V for 1 nm of its oxide (Maeng et al., Applied Physics Letters 96, 082905, 2010). No measured shift was compared for Yb.", "limits": "There is no silicon channel, gate metal or fixed charge, and the layer was put at the interface by hand. The potentials have no explicit long-range electrostatics. PET-MAD's energies favour large dipoles more than r²SCAN's do, so it probably exaggerates differences between layers. The slab's free faces can set its gap. The melt's height is fixed by an assumed volume for each oxide, which the added thickness mostly repeats.", "note": "This is one small glass. Its step scatters from glass to glass by 0.6 to 1.2 V, depending on the layer, so only the mean of many is a prediction. A state's shares are of its weight inside VASP's PAW spheres, and another division would give other shares.", "zero_of_the_shifts": "The blank only adds HfO₂ to HfO₂, which should shift nothing, yet its vacuum step lies 0.26 ± 0.05 V from that of the stack with no layer, for an unknown cause. So the zero of these shifts is unsure by about that much, and those from the blank were mostly more negative than the measured ones. This layer's mean shift is negative from the blank and positive from the stack with no layer, so the calculation doesn't show which way it moves a threshold.", "threshold_shift_of_all_cells_V": {"mean": -0.087, "standard_error": 0.07, "cells": 126, "mean_from_the_stack_with_no_layer": 0.182}, "r2SCAN": {"vacuum_step_hafnia_less_silica_eV": -1.34, "slab_gap_eV": 3.135, "highest_filled_state_shares": {"O": 0.98, "Si": 0.02, "Hf": 0.0, "Ti": 0.0, "Yb": 0.0}, "lowest_empty_state_shares": {"O": 0.1, "Si": 0.0, "Hf": 0.03, "Ti": 0.87, "Yb": 0.01}, "threshold_shift_V": -0.287, "largest_force_left_eV_per_angstrom": 0.071, "dopants": {"Ti": {"effective_coordination_number": 4.66, "oxygen_bond_angstrom": 1.896, "share_of_its_oxygens_on_Si": 0.27, "share_of_its_oxygens_on_Hf": 0.55}, "Yb": {"effective_coordination_number": 5.44, "oxygen_bond_angstrom": 2.215, "share_of_its_oxygens_on_Si": 0.2, "share_of_its_oxygens_on_Hf": 0.8}}, "Si_O_Si_bridges": 44, "oxygens_on_one_Si": 8, "O_O_bonds": 0}, "structure_from_the_learned_potentials": {"cell_angstrom": [10.5, 10.5, 29.0], "elements": "O O O Si O Si Si Si O O O O O O Si O Si Si O O O O O O Si O Si O O Si Si Si O Si O O O Si Si O O O O O O O O Si O O O Si O Si O O O O O O Si O Si O Si O Si O Si O Si O O O O O O O Hf O O O O O O Hf Hf Hf O Hf O Hf O O Hf O O O O O O O O O O Hf O O Hf O O O O Hf O Hf Hf O O O O Hf O Hf O O Hf O O O Hf Hf O O Hf Hf Hf Hf O Hf Hf O O Hf O Ti Ti O Ti O O Ti O O O O Ti O O Ti O O O Yb O Yb O", "tags": "10100011111111100111100011000101010111110011101110101110000000100111000011211211212212221111122212121121122211221111222221211221111121222221222111111111111111111111111", "positions_angstrom": [[5.841, 7.49, 11.545], [4.009, 0.845, 5.737], [1.786, 7.387, 12.301], [4.506, 9.771, 5.852], [3.148, 3.468, 6.205], [2.521, 4.906, 6.801], [2.612, 6.148, 9.374], [8.611, 3.032, 9.094], [6.065, 9.943, 9.701], [6.997, 3.106, 9.21], [7.875, 1.034, 11.119], [8.258, 6.739, 12.197], [1.622, 5.397, 10.423], [3.289, 2.698, 18.201], [2.645, 0.747, 11.352], [4.399, 2.02, 8.097], [7.486, 9.611, 6.044], [3.871, 1.943, 9.678], [2.901, 1.285, 12.851], [3.617, 9.677, 18.227], [8.027, 8.991, 10.931], [7.993, 0.663, 5.902], [10.472, 0.589, 6.287], [8.596, 8.468, 5.629], [6.981, 10.194, 11.002], [6.177, 5.312, 10.236], [9.773, 7.464, 6.185], [3.448, 8.718, 5.141], [9.188, 4.302, 8.315], [1.143, 8.835, 12.63], [3.411, 1.947, 6.8], [6.155, 3.728, 10.437], [0.634, 7.739, 5.296], [8.303, 2.464, 11.768], [2.069, 1.305, 7.458], [10.014, 8.722, 12.651], [3.046, 5.092, 12.652], [6.702, 6.882, 12.794], [1.694, 5.77, 12.022], [4.655, 3.157, 10.412], [2.666, 6.396, 6.093], [0.243, 10.16, 8.682], [10.166, 7.823, 10.304], [5.232, 0.606, 16.638], [1.7, 9.922, 11.51], [9.349, 5.873, 6.112], [4.066, 0.533, 10.538], [9.104, 7.995, 11.531], [1.857, 7.553, 8.967], [8.902, 1.745, 8.181], [2.28, 1.964, 10.249], [9.834, 4.478, 6.826], [3.823, 6.557, 10.33], [6.192, 9.583, 13.859], [9.256, 3.055, 10.583], [1.863, 9.152, 6.981], [10.144, 7.732, 7.762], [6.03, 9.548, 5.271], [9.42, 3.087, 6.021], [0.948, 4.583, 6.975], [9.185, 1.55, 6.58], [3.348, 5.159, 8.158], [5.398, 6.704, 10.216], [7.209, 9.273, 7.606], [2.166, 7.961, 5.867], [6.788, 8.085, 13.875], [0.414, 8.408, 8.983], [6.924, 3.35, 11.823], [1.078, 0.036, 7.343], [4.611, 9.432, 7.45], [5.838, 8.989, 8.404], [5.655, 7.423, 8.793], [1.109, 2.526, 14.532], [3.025, 0.903, 19.988], [1.71, 4.34, 23.806], [0.841, 6.127, 18.12], [5.888, 5.648, 13.468], [4.149, 0.831, 23.856], [9.896, 0.66, 18.265], [8.679, 6.234, 17.966], [1.746, 2.594, 21.85], [0.262, 7.835, 16.321], [1.709, 0.84, 23.803], [6.962, 7.835, 23.807], [2.639, 0.449, 15.832], [5.587, 4.334, 22.333], [0.339, 4.337, 22.331], [8.255, 6.084, 23.431], [0.661, 4.366, 20.163], [7.181, 2.539, 19.775], [6.116, 9.769, 18.548], [2.011, 6.064, 19.776], [10.28, 0.316, 16.128], [4.152, 4.333, 23.857], [5.587, 0.833, 22.334], [9.4, 0.836, 23.859], [3.955, 3.238, 14.674], [1.748, 9.585, 21.849], [3.329, 6.072, 17.948], [9.403, 4.335, 23.857], [9.14, 3.508, 15.787], [0.64, 7.836, 20.122], [9.718, 2.588, 22.041], [0.312, 2.481, 18.178], [8.635, 9.342, 18.016], [8.253, 9.583, 23.432], [9.723, 9.588, 22.043], [4.47, 2.583, 22.044], [7.524, 9.429, 19.875], [3.191, 4.406, 20.032], [6.997, 6.086, 21.848], [9.721, 6.086, 22.038], [3.194, 7.803, 19.871], [4.582, 4.346, 18.621], [5.963, 7.825, 20.154], [10.458, 4.065, 14.347], [8.252, 2.585, 23.434], [4.472, 9.582, 22.041], [6.998, 9.58, 21.85], [6.962, 4.337, 23.804], [1.711, 7.834, 23.8], [4.533, 1.039, 18.621], [1.748, 6.082, 21.845], [9.938, 7.749, 18.363], [0.398, 5.178, 12.768], [4.472, 6.083, 22.041], [0.336, 0.839, 22.334], [5.75, 1.014, 20.266], [0.548, 0.773, 20.127], [5.91, 4.344, 20.236], [2.086, 9.593, 19.736], [1.776, 2.627, 19.682], [9.403, 7.833, 23.853], [0.804, 9.607, 18.142], [0.339, 7.834, 22.329], [5.59, 7.832, 22.334], [3.003, 6.082, 23.429], [3.002, 2.585, 23.432], [4.152, 7.832, 23.857], [7.39, 5.956, 19.608], [3.003, 9.582, 23.431], [6.995, 2.584, 21.851], [6.959, 0.834, 23.804], [4.766, 7.835, 18.495], [9.031, 2.492, 13.211], [4.053, 9.573, 16.043], [1.987, 6.48, 16.454], [8.521, 7.694, 19.995], [2.766, 1.834, 14.56], [4.651, 9.663, 14.331], [2.675, 8.282, 16.279], [4.18, 4.963, 14.028], [7.21, 10.39, 14.903], [0.784, 5.156, 15.793], [7.976, 1.167, 17.133], [8.353, 4.102, 19.322], [1.058, 9.45, 15.913], [5.838, 2.721, 18.285], [5.449, 8.484, 16.606], [6.84, 10.247, 16.848], [6.175, 10.231, 12.398], [1.401, 9.365, 14.124], [3.324, 5.923, 15.268], [9.873, 4.427, 17.669], [8.391, 0.852, 19.738], [8.821, 1.464, 15.143], [5.853, 6.017, 18.288]]}, "structure_after_r2SCAN": {"cell_angstrom": [10.5, 10.5, 29.0], "elements": "O O O Si O Si Si Si O O O O O O Si O Si Si O O O O O O Si O Si O O Si Si Si O Si O O O Si Si O O O O O O O O Si O O O Si O Si O O O O O O Si O Si O Si O Si O Si O Si O O O O O O O Hf O O O O O O Hf Hf Hf O Hf O Hf O O Hf O O O O O O O O O O Hf O O Hf O O O O Hf O Hf Hf O O O O Hf O Hf O O Hf O O O Hf Hf O O Hf Hf Hf Hf O Hf Hf O O Hf O Ti Ti O Ti O O Ti O O O O Ti O O Ti O O O Yb O Yb O", "tags": "10100011111111100111100011000101010111110011101110101110000000100111000011211211212212221111122212121121122211221111222221211221111121222221222111111111111111111111111", "positions_angstrom": [[5.874, 7.484, 11.533], [4.009, 0.845, 5.737], [1.846, 7.427, 12.309], [4.506, 9.771, 5.852], [3.148, 3.468, 6.205], [2.521, 4.906, 6.801], [2.625, 6.159, 9.37], [8.634, 3.031, 9.099], [6.106, 9.957, 9.698], [7.024, 3.102, 9.223], [7.985, 1.027, 11.1], [8.295, 6.702, 12.137], [1.645, 5.415, 10.436], [3.575, 2.849, 18.204], [2.609, 0.706, 11.291], [4.399, 2.02, 8.097], [7.486, 9.611, 6.044], [3.876, 1.892, 9.668], [2.987, 1.204, 12.784], [3.874, 9.826, 18.203], [8.086, 8.967, 10.885], [7.993, 0.663, 5.902], [10.472, 0.589, 6.287], [8.596, 8.468, 5.629], [7.073, 10.197, 10.968], [6.108, 5.264, 10.262], [9.773, 7.464, 6.185], [3.448, 8.718, 5.141], [9.188, 4.302, 8.315], [1.142, 8.85, 12.627], [3.411, 1.947, 6.8], [6.181, 3.68, 10.468], [0.634, 7.739, 5.296], [8.39, 2.463, 11.771], [2.069, 1.305, 7.458], [10.022, 8.672, 12.67], [3.067, 5.12, 12.683], [6.769, 6.893, 12.763], [1.73, 5.814, 12.026], [4.723, 3.01, 10.477], [2.666, 6.396, 6.093], [0.243, 10.16, 8.682], [10.23, 7.802, 10.304], [5.46, 0.731, 16.629], [1.602, 9.94, 11.474], [9.349, 5.873, 6.112], [3.966, 0.399, 10.401], [9.148, 7.963, 11.505], [1.874, 7.549, 8.928], [8.902, 1.745, 8.181], [2.297, 1.997, 10.262], [9.834, 4.478, 6.826], [3.823, 6.592, 10.33], [6.368, 9.626, 13.851], [9.308, 3.076, 10.572], [1.863, 9.152, 6.981], [10.144, 7.732, 7.762], [6.03, 9.548, 5.271], [9.42, 3.087, 6.021], [0.948, 4.583, 6.975], [9.185, 1.55, 6.58], [3.348, 5.159, 8.158], [5.402, 6.694, 10.216], [7.209, 9.273, 7.606], [2.166, 7.961, 5.867], [6.896, 8.1, 13.84], [0.435, 8.408, 8.971], [6.99, 3.322, 11.838], [1.078, 0.036, 7.343], [4.611, 9.432, 7.45], [5.838, 8.989, 8.404], [5.655, 7.423, 8.793], [1.287, 2.608, 14.487], [3.325, 1.048, 19.961], [2.045, 4.505, 23.771], [1.114, 6.268, 18.126], [5.985, 5.644, 13.444], [4.484, 0.996, 23.821], [10.18, 0.806, 18.25], [8.967, 6.377, 17.992], [2.08, 2.758, 21.815], [0.458, 7.948, 16.347], [2.044, 1.005, 23.768], [7.297, 8.0, 23.772], [2.82, 0.521, 15.798], [5.922, 4.499, 22.298], [0.674, 4.502, 22.296], [8.59, 6.248, 23.396], [0.977, 4.518, 20.132], [7.466, 2.694, 19.75], [6.367, 9.901, 18.554], [2.32, 6.212, 19.757], [10.5, 0.443, 16.141], [4.487, 4.498, 23.822], [5.922, 0.997, 22.299], [9.735, 1.001, 23.824], [4.157, 3.213, 14.559], [2.082, 9.75, 21.814], [3.605, 6.196, 17.948], [9.738, 4.5, 23.822], [9.363, 3.596, 15.81], [0.956, 7.992, 20.106], [10.053, 2.753, 22.006], [0.594, 2.618, 18.174], [8.926, 9.483, 18.036], [8.588, 9.748, 23.397], [10.058, 9.753, 22.008], [4.805, 2.748, 22.008], [7.817, 9.589, 19.849], [3.502, 4.563, 20.028], [7.332, 6.251, 21.813], [10.056, 6.25, 22.002], [3.497, 7.957, 19.846], [4.872, 4.499, 18.622], [6.281, 7.988, 20.143], [10.656, 4.168, 14.396], [8.587, 2.75, 23.399], [4.807, 9.747, 22.006], [7.333, 9.744, 21.815], [7.297, 4.502, 23.769], [2.046, 7.999, 23.765], [4.822, 1.196, 18.606], [2.083, 6.247, 21.81], [10.217, 7.893, 18.382], [0.42, 5.261, 12.784], [4.807, 6.248, 22.006], [0.671, 1.004, 22.298], [6.06, 1.174, 20.234], [0.86, 0.923, 20.101], [6.221, 4.494, 20.213], [2.374, 9.747, 19.707], [2.073, 2.769, 19.656], [9.738, 7.998, 23.818], [1.07, 9.751, 18.135], [0.674, 7.999, 22.294], [5.925, 7.997, 22.299], [3.338, 6.247, 23.394], [3.337, 2.75, 23.397], [4.487, 7.997, 23.822], [7.684, 6.113, 19.603], [3.338, 9.746, 23.396], [7.33, 2.748, 21.816], [7.294, 0.999, 23.769], [5.066, 7.986, 18.51], [9.14, 2.506, 13.202], [4.251, 9.699, 16.081], [2.235, 6.577, 16.47], [8.816, 7.856, 20.0], [2.922, 1.849, 14.462], [4.844, 9.766, 14.368], [2.89, 8.369, 16.258], [4.299, 4.966, 13.99], [7.42, 10.423, 14.871], [0.998, 5.251, 15.806], [8.191, 1.256, 17.113], [8.636, 4.248, 19.305], [1.252, 9.555, 15.909], [6.112, 2.874, 18.267], [5.699, 8.603, 16.616], [7.064, 10.329, 16.827], [6.292, 10.244, 12.379], [1.454, 9.43, 14.096], [3.554, 5.922, 15.308], [10.152, 4.563, 17.68], [8.684, 1.02, 19.697], [9.015, 1.563, 15.143], [6.13, 6.18, 18.31]]}, "run_times": ["melt and quench of 2 cells with the learned potential PET-MAD, 64 runs (167 atoms): 2,597 to 5,814 s each on 4 vCPUs (AMD EPYC, Intel Xeon).", "r²SCAN relaxation in VASP, 128 runs (167 atoms): 1,083 to 16,173 s each on 16 vCPUs (AMD EPYC, Intel Xeon).", "HSE06 single point in VASP, 4 runs (167 atoms): 1,856 to 2,210 s each on 16 vCPUs (AMD EPYC, Intel Xeon)."]}